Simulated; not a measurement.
{"formula": "NaCeAgS3", "space_group": "P2_1/m", "property": "Bader charges", "method": {"name": "r²SCAN, with Bader's analysis of the density", "program": "our DFT code", "known_error": "In our tests on over 100 crystals, our DFT code's and VASP's mean charges of an element differed by 0.01 e in the median, and by about 0.3 e at most, in perchlorates, where our DFT code's match a calculation with all the electrons."}, "notes": ["Sites are numbered by element in the order of the structure's list, and are given only where an element's atoms differ by 0.05 e or more.", "A Bader charge is not an oxidation state: in a salt it's usually smaller, and in an alloy it also counts how the atoms share the space.", "Our own script averages the atoms' charges, and gives any maximum of the density on a bond between two like atoms of a non-metal or metalloid to those atoms.", "The remaining notes are on the crystal's structure and ground state.", "r²SCAN leaves the 4f electron of trivalent Ce at the Fermi level, which can make an insulator a metal. A partly filled 4f shell has several states in r²SCAN, and a calculation can end in one that is up to 0.1 eV per atom above the lowest.", "r²SCAN puts Cu's and Ag's filled d levels too high, so such a compound's gap is typically 0.6 to 1.1 eV too narrow, and can close."], "caution": "The crystal's structure or ground state is in some doubt; see the notes after the results.", "values": {"mean_charges_e": {"Na": 0.87, "Ag": 0.41, "Ce": 1.95, "S": -1.07}, "charges_of_unlike_sites_e": {"S1": -1.0, "S2": -0.99, "S3": -1.23}, "mean_basin_volumes_Å3": {"Na": 9.5, "Ag": 21.5, "Ce": 18.6, "S": 31.4}}, "structure": {"cell": {"a": 7.114, "b": 4.13, "c": 9.956, "beta": 100.75}, "sites": [["Na", "2e", 0.1294, 0.25, 0.1659], ["Ag", "2e", 0.8525, 0.25, 0.4378], ["Ce", "2e", 0.3705, 0.25, 0.8189], ["S", "2e", 0.0122, 0.25, 0.6869], ["S", "2e", 0.5107, 0.25, 0.3177], ["S", "2e", 0.7214, 0.25, 0.0084]], "relaxed_in": "r²SCAN", "starting_structure": "a calculated one from the Alexandria database"}, "ground_state": {"method": "r²SCAN", "program": "our DFT code", "energy_above_hull_meV_per_atom": 25, "magnetic_order": "none"}, "notes_on_the_results": {"notes": ["The remaining notes are on the crystal's structure and ground state.", "Its Ce comes out tetravalent, with no moment, which is doubtful in a compound without N, O, F or Cl: in our tests Ce was trivalent in all 30 such compounds that had a gap and a measured structure, though most of their formulas ask for that. So the real crystal, if it exists, may have moments on Ce, and then a narrower gap or none, whatever the method's usual error."]}, "run_times": {"this_property": ["Our DFT code, r²SCAN single point with Bader charges (12 atoms, 144 k-points): 66 s on 4 vCPUs (Intel Xeon)."]}}